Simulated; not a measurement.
{"formula": "CaPd6Si4", "space_group": "P-6m2", "property": "orbital make-up of the electronic states", "method": {"name": "r²SCAN, with Löwdin's projections of the states", "program": "our DFT code", "known_error": "In our tests on 61 crystals, our DFT code and VASP agreed within 0.05 eV on a centre and 1 point on a share nine times in ten, but another choice of orbitals often changes a share by 10 to 60% of itself, and typically moves a centre by 0.1 eV, or by 0.3 for an early metal's d and 0.7 for a metal's p."}, "notes": ["Our DFT code projects the states on free atoms' orbitals, made orthogonal by Löwdin's method, and our own script averages over energy, so counts and shares are approximate.", "A shell's centre is the mean energy of the middle 80% of its filled states, over all its element's atoms, and its marks are the means around their 10% and 90% points. Its count includes its share of the bonds, so a formally empty shell has one too.", "Energies are from the Fermi level, and states are counted down to −12 eV, or −17 for Si 3p. A shell may have gaps between its marks, so its centre is a mean and needn't be a level. Weight in a distant band can pull a mark far out, and the centre too.", "Densities of states are of both spins, and are converged to about 5%, except beside narrow peaks and in dips. Those at the Fermi level are averaged over about 0.1 eV, so beside a steep edge they take in its tail.", "The rest of the states lies in shells that aren't named, such as most elements' outer s, or in no orbital, as between the atoms. Most metals' empty p shells aren't projected on, so their neighbours' counts and shares take in part of that weight.", "The empty d shell of Ca is projected on for the shares, and not for the counts.", "The d shell of Ca is wide enough to take in part of the neighbours' states, so its weight at the Fermi level can be too high."], "values": {"filled_shells": {"Pd 4d": {"electrons_per_atom": 9.3, "centre_eV": -4.17, "lower_mark_eV": -6.2, "upper_mark_eV": -2.4}, "Si 3p": {"electrons_per_atom": 2.9, "centre_eV": -4.23, "lower_mark_eV": -7.0, "upper_mark_eV": -0.8}}, "states_at_the_fermi_level_per_eV_per_atom": 0.28, "mean_states_per_eV_per_atom_in_ranges_from_the_fermi_level": {"−1.5 to 0 eV": 0.32, "−0.3 to 0 eV": 0.24, "0 to 0.3 eV": 0.32, "0 to 1.5 eV": 0.33}, "shares_at_the_fermi_level_percent": {"Si 3p": 43, "Pd 4d": 32, "Ca 3d": 10, "the rest": 15}, "states_at_the_fermi_level_per_eV_per_atom_of_its_element": {"Ca 3d": 0.32, "Pd 4d": 0.16, "Si 3p": 0.33}}, "structure": {"cell": {"a": 7.125, "c": 3.837}, "sites": [["Ca", "1a", 0, 0, 0], ["Pd", "3j", 0.5341, 0.4659, 0], ["Pd", "3k", 0.1992, 0.8008, 0.5], ["Si", "1c", "1/3", "2/3", 0], ["Si", "3k", 0.8068, 0.1932, 0.5]], "relaxed_in": "r²SCAN", "starting_structure": "a calculated one from the Alexandria database"}, "ground_state": {"method": "r²SCAN", "program": "our DFT code", "energy_above_hull_meV_per_atom": 0, "magnetic_order": "none"}, "notes_on_the_results": {"notes": ["Within 1.5 eV of the Fermi level the density of states, per eV and atom and averaged over about 0.1 eV, is highest (0.53) at +0.40 eV. It stays above half of that from −0.08 to +1.03 eV. Within 1.5 eV of the Fermi level it is lowest (0.21) at +1.25 eV."]}, "run_times": {"this_property": ["Our DFT code, r²SCAN single point with density of states, 2 runs (11 atoms, 324 k-points, 2,057-point k-mesh for the density of states): 18 to 23 s each on 16 vCPUs (AMD EPYC).", "Of these, the runs added for the analysis of the shells (methods run: r²SCAN) used 6.1 vCPU-minutes.", "Of these, the runs added for the analysis of the Fermi level (methods run: r²SCAN) used 4.8 vCPU-minutes.", "A calculation may also rest on runs that weren't added for it."]}}